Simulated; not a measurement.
{"property": "capture of carriers at a defect's level", "host": "wurtzite GaN", "formula": "GaN", "space_group": "P6_3mc", "defect": "Zn on a site of Ga next to a vacancy of Ga", "symbol": "Zn_Ga–v_Ga", "level": "(+1/0)", "series": ["Capture at the levels of Zn_Ga–v_Ga in wurtzite GaN", "Capture at the (+1/0) level of Zn_Ga in wurtzite GaN, alone and with a neighbouring defect", "Capture at the (+1/0) level of v_Ga in wurtzite GaN, alone and with a neighbouring defect"], "method": "Every value is calculated by DFT, and not measured, in our plane-wave PAW DFT code. Each is under its method's name: the screened hybrid HSE06; DD-r²SCAN, which is r²SCAN with a share of 1/ε∞ = 0.184 of unscreened exact exchange; the middle-range hybrid HISS; or plain r²SCAN, whose gap is too narrow. The cell has 156 sites, on r²SCAN's lattice, with one mean-value k-point and smooth cutoffs centred on 480 eV (HSE06 and HISS) and 510 eV (DD-r²SCAN and r²SCAN). Each charge's start came from a search of many sites, shapes and spins in r²SCAN and HSE06, on an earlier build. HSE06 relaxed those starts. To find two states that a downhill path joins, one charge's structure is then given the other charge and relaxed. Each method relaxed both states at those spins, and followed each along the line through the minima, with closed shells kept unpolarised. Lower electronic states were searched for at both minima's structures, and not at the other points. The points take a looser SCF tolerance than the default, which moved a test's energy by under 0.2 meV. Where the carrier leaves its orbital on the defect, the difference of the two curves is extended as a straight line. Levels have Kumagai and Oba's correction (Phys. Rev. B 89, 195205), and count from that method's own band edges. The ions beyond the cell are added, as a second vibration that a point charge displaces, to the relaxation energies, Huang–Rhys factors, light, barriers and cross-sections. Cross-sections follow Alkauskas, Yan and Van de Walle (Phys. Rev. B 90, 075202), on each method's anharmonic curves. All take HSE06's electron–phonon coupling with the bands within 26 meV of the edge, uncorrected for the cell's charge, and a point charge's Sommerfeld factor at HSE06's harmonic mean mass. That analysis is by our own code. There is no spin–orbit coupling, dispersion term, vibrational entropy or narrowing of the gap by vibrations.", "lab_check": {"result": "This kind missed most of the marks that were set before it was compared with measurements. Only its levels passed. The figures are HSE06's, mostly for Si, Ge and GaN, and no gate oxide or silicon nitride was checked.", "levels": "Passed in HSE06 and DD-r²SCAN, and missed in the other two. 55 of 57 were found, and missed by 0.13 eV on average (10% of the gap), and by up to 0.67. DD-r²SCAN's missed by 0.13, HISS's by 0.18 and r²SCAN's by 0.28. Differences within a host missed by 0.14 eV, which is 90% of their mean size, though those over 0.2 eV had the right sign in 93% of pairs. The only three in oxides (Ga₂O₃ and ZnO) were all about 0.4 eV too shallow (34 to 71% of their depth). HSE06's gaps of GaN and AlN are 8% too narrow, and the other hybrids' 5 to 16% too wide. Oxides' gaps may be further off.", "relaxation_energies": "Missed. 20 were too large by 0.17 eV on average (53% of the measured mean), as an offset and not a factor, and the other hybrids' were larger still. In GaN about 0.07 eV of that comes from how the measured ones are defined. Changes within a host were good to 28%, and those over 0.1 eV had the right sign in 96% of pairs. Ten phonon energies were 37% too low, largely as they leave out the ions beyond the cell.", "light": "Missed. All 16 energies were too low, by 0.45 eV on average (17%; DD-r²SCAN's missed by 12% and HISS's by 11%) and by up to 1.3 in ZnO, though changes over 0.2 eV within a host all had the right sign. Ten widths in GaN were within 11% on average, but their order was unreliable.", "cross_sections": "Missed badly. 30 of 44 got a value. The 16 that release under three times their relaxation energy were off by a median factor of 10, and by up to 10⁵. The other 14 were off by a median factor of about 6,000, and by up to 10¹⁰ or more, nearly all too low, as were all 7 at attractive centres.", "barriers": "Missed. The cross-sections' own had a value for only 11, which missed by 0.02 eV on average, or as much as their size. Of the 16 classical barriers on the curves, 8 were under 0.1 eV, and the rest were 0.12 to 2.3 eV. So a high barrier or a small cross-section here doesn't show that the real capture is slow."}, "known_error": "A random sample, of 69 levels of 25 defects, was repeated in HSE06 in a cell about twice as large, at one k-point. In gaps over 2 eV the levels moved by 0.3% of the gap on average, the relaxation energies by 1.5% of their mean and the barriers by 5% of theirs. In narrower gaps those were 1.3%, 7% and 27%, the last mostly in a few cases. Cross-sections typically moved under twofold, but at worst by over 10⁵ (in Ge). By the later, fuller set of those repeats, about one in nine distances between the minima, and one in seven Huang–Rhys factors, moved by 10% or more. Searching 26 crossings in all coordinates changed their barriers by about 20% of their mean, and lowered 5 by over 0.1 eV. In a small cell, VASP's HSE06 repeated 172 sums of the two relaxation energies to 0.3% of their mean in the wider gaps, and to 0.5% in the narrower. In one more it ended in another electronic state, and was 55% higher. A barrier that rests on an extended curve is rough. Searching 61 defects again, with three times the random moves, found a lower state at 7 of their 183 stable charges (4%).", "definitions": "Q is the mass-weighted distance along the straight line from the higher charge's minimum (x = 0) to the lower's (x = 1). A charge's relaxation energy is its energy at the other's structure above its own minimum. Its phonon energy is from the cell's curvature along Q about that minimum, and its Huang–Rhys factor counts the phonons in its relaxation. A barrier on the curves is the least classical energy at which the two states meet, with the carrier at its band's edge. Tunnelling or a crossing off the line can make a real activation energy far lower, and a repulsive centre's field adds to it. Marcus's is (released − λ)²/4λ, for the mean relaxation energy λ, where the two are within twofold. A capture is inverted if it releases more than the final charge's relaxation energy. Light's energies are vertical ones, between the level and that band's edge. They're given where they lie in the gap and both charges keep the carrier on the defect, and don't show that it glows. A width is at half height, for a Gaussian. It takes one vibration along the line for all those in the cell, and so is narrower than they would give wherever soft and stiff ones both take part. A cross-section is for direct capture by many phonons alone, into one final structure, and is the coefficient over √(3kT/m), with the density-of-states mass. It leaves out capture through excited or hydrogen-like states, other vibrations, Auger capture and light, so a real one can be far larger. The carrier is taken to be in its band, though many oxides trap holes by themselves. A host's atom between the sites, with an empty site beside it, has sometimes just swung aside by about 1 Å, with its bonds whole. A small v is a vacancy.", "notes_with_values_in_HSE06_unless_they_name_another_method": ["Some of these results are doubtful; see the notes after them."], "band_gap_eV": {"HSE06": 3.21, "DD-r²SCAN": 3.69, "HISS": 4.06, "r²SCAN": 2.36}, "level_above_valence_band_eV": {"HSE06": 1.1, "DD-r²SCAN": 1.4, "HISS": 1.56, "r²SCAN": 0.63}, "distance_between_the_minima_u½Å": {"HSE06": 1.86, "DD-r²SCAN": 1.86, "HISS": 1.88, "r²SCAN": 1.53}, "longest_move_of_an_atom_Å": {"HSE06": 0.14, "DD-r²SCAN": 0.13, "HISS": 0.12, "r²SCAN": 0.11}, "part_of_each_relaxation_energy_from_ions_beyond_the_cell_eV": 0.14, "states": [{"charge": 1, "net_spin_μB": 1, "structure_in_HSE06": "One N lies between the sites, with 1 N at 1.23 Å and 2 Ga at 2.09 to 2.10 Å. One N lies between the sites, with 1 N at 1.23 Å and 2 Ga at 2.08 to 2.10 Å. One Zn lies 0.32 Å from a 4-fold site of Ga, with 3 N at 1.94 to 1.95 Å. A 4-fold site of N is empty, 1.08 Å from the N, 2.26 Å from the N and 2.27 Å from the Zn. A 4-fold site of N is empty, 2.26 Å from the N, 1.08 Å from the N and 5.20 Å from the Zn. A 4-fold site of Ga is empty, 1.70 Å from the N, 1.70 Å from the N and 3.44 Å from the Zn.", "relaxation_energy_eV": {"HSE06": 0.54, "DD-r²SCAN": 0.61, "HISS": 0.73, "r²SCAN": 0.38}, "phonon_energy_meV": {"HSE06": 34, "DD-r²SCAN": 35, "HISS": 37, "r²SCAN": 30}, "Huang_Rhys_factor": {"HSE06": 13.0, "DD-r²SCAN": 15.0, "HISS": 17.0, "r²SCAN": 9.3}}, {"charge": 0, "net_spin_μB": 0, "structure_in_HSE06": "One N lies between the sites, with 1 N at 1.23 Å and 2 Ga at 2.08 to 2.09 Å. One N lies between the sites, with 1 N at 1.23 Å and 2 Ga at 2.08 to 2.09 Å. One Zn lies 0.31 Å from a 4-fold site of Ga, with 3 N at 1.94 to 1.96 Å. A 4-fold site of N is empty, 1.09 Å from the N, 2.26 Å from the N and 2.26 Å from the Zn. A 4-fold site of N is empty, 2.26 Å from the N, 1.08 Å from the N and 5.18 Å from the Zn. A 4-fold site of Ga is empty, 1.71 Å from the N, 1.70 Å from the N and 3.42 Å from the Zn.", "relaxation_energy_eV": {"HSE06": 0.68, "DD-r²SCAN": 0.7, "HISS": 0.76, "r²SCAN": 0.5}, "phonon_energy_meV": {"HSE06": 37, "DD-r²SCAN": 37, "HISS": 39, "r²SCAN": 36}, "Huang_Rhys_factor": {"HSE06": 16.0, "DD-r²SCAN": 16.0, "HISS": 17.0, "r²SCAN": 11.0}}], "electron_capture": {"reaction": "Zn_Ga–v_Ga(+1) + e⁻ → Zn_Ga–v_Ga(0)", "centre": "attractive", "energy_released_eV": {"HSE06": 2.11, "DD-r²SCAN": 2.29, "HISS": 2.5, "r²SCAN": 1.73}, "Marcus's_barrier_eV": {"HSE06": 0.92, "DD-r²SCAN": 1.01, "HISS": 1.04, "r²SCAN": 0.95}, "emitted_light_eV": {"HSE06": 1.43, "DD-r²SCAN": 1.59, "HISS": 1.74, "r²SCAN": 1.23}, "its_width_at_0_K_eV": {"HSE06": 0.43, "DD-r²SCAN": 0.43, "HISS": 0.45, "r²SCAN": 0.39}, "absorbed_light_that_frees_the_carrier_eV": {"HSE06": 2.65, "DD-r²SCAN": 2.9, "HISS": 3.23, "r²SCAN": 2.11}, "doubts_on_the_cross_section": "In HSE06 the capture releases over three times its relaxation energy, where one vibration gives far too little, and other routes usually take over. With the coupling at Zn_Ga–v_Ga(+1) instead, HSE06 gives 5e-23 cm². An attractive centre often captures much faster through its hydrogen-like states.", "direct_multiphonon_cross_section_at_300_K_cm²": {"HSE06": 4.4e-24, "DD-r²SCAN": "under 1e-24", "HISS": "under 1e-24", "r²SCAN": 3.3e-23}, "in_HSE06": {"coupling_eV_per_u½Å": 0.0006, "coupling_taken_at": "Zn_Ga–v_Ga(0)", "Sommerfeld_factor_at_300_K": 7.4, "coefficient_at_300_K_cm³_per_s": 1.1e-16, "cross_section_cm²": {"150 K": "under 1e-24", "450 K": 3.5e-23}, "its_activation_energy_near_300_K_eV": 0.11}}, "hole_capture": {"reaction": "Zn_Ga–v_Ga(0) + h⁺ → Zn_Ga–v_Ga(+1)", "centre": "neutral", "energy_released_eV": {"HSE06": 1.1, "DD-r²SCAN": 1.4, "HISS": 1.56, "r²SCAN": 0.63}, "barrier_rests_on_an_extended_curve_in": "HSE06, DD-r²SCAN, HISS and r²SCAN", "barrier_on_the_curves_eV": {"HSE06": "0.1 to 0.3, by where the extension begins", "DD-r²SCAN": "0.2 to 0.4, by where the extension begins", "r²SCAN": 0.06}, "Marcus's_barrier_eV": {"HSE06": 0.1, "DD-r²SCAN": 0.21, "HISS": 0.22, "r²SCAN": 0.02}, "emitted_light_eV": {"HSE06": 0.56, "DD-r²SCAN": 0.79, "HISS": 0.83, "r²SCAN": 0.25}, "its_width_at_0_K_eV": {"HSE06": 0.32, "HISS": 0.43}, "absorbed_light_that_frees_the_carrier_eV": {"HSE06": 1.78, "DD-r²SCAN": 2.11, "HISS": 2.32, "r²SCAN": 1.13}, "direct_multiphonon_cross_section_at_300_K_cm²": {"HISS": 3.4e-17, "r²SCAN": 3.1e-15}, "in_HSE06": {"coupling_eV_per_u½Å": 0.029, "coupling_taken_at": "Zn_Ga–v_Ga(+1)", "Sommerfeld_factor_at_300_K": 1.0}}, "agreement_between_methods": {"the_level_lies": {"in the gap's lower half": "HSE06, DD-r²SCAN, HISS and r²SCAN"}, "the_lower_barrier_on_the_curves_is": {"the hole's": "HISS and r²SCAN"}, "the_electron's_capture_is": {"inverted": "HSE06, DD-r²SCAN, HISS and r²SCAN"}, "the_hole's_capture_is": {"inverted": "HSE06, DD-r²SCAN, HISS and r²SCAN"}, "range_of_λ_among_the_hybrids_as_percent_of_its_mean": 20}, "atoms_in_HSE06": {"orbital_that_takes_the_carrier": "By Löwdin's projections at x = 0.5 and one k-point, which can make like atoms differ, it has 68% on N7 (mostly p) and 8% on N6 (mostly p), and 9% on the half of the atoms that is furthest from the defect.", "bonds_and_near_distances_that_change_most_Å_from_+1_to_0": ["N2–N7 3.418 → 3.296", "N1–N7 3.425 → 3.303", "Ga8–N7 1.944 → 1.858", "N7–Ga7 1.924 → 1.853", "N7–Ga6 1.935 → 1.866", "N6–N2 3.265 → 3.312", "N8–Ga8 1.924 → 1.970", "Ga6–N10 1.934 → 1.971", "N9–Ga7 1.949 → 1.986"], "shortest_distances_between_a_vacancy's_neighbours_Å": ["N–N 1.23 → 1.23 (3.18 in the perfect crystal)", "N–N 3.26 → 3.31 (3.18 in the perfect crystal)", "N–N 3.27 → 3.32 (3.18 in the perfect crystal)", "N–N 3.42 → 3.30 (3.18 in the perfect crystal)", "N–N 3.42 → 3.30 (3.18 in the perfect crystal)", "N–N 3.44 → 3.40 (3.18 in the perfect crystal)"], "columns": "atom | place at x = 0, in Å from the defect's middle | move to x = 1, in Å | moments at x = 0 and 1, in μB | Bader charges likewise", "nearest_atoms": ["N1 | -0.04 -0.58 -0.43 | 0.00 -0.01 0.00 | 0.00 0.00 | -0.58 -0.57", "N2 | 1.19 -0.57 -0.43 | 0.00 -0.01 0.00 | 0.00 0.00 | -0.59 -0.59", "Zn1 | -2.86 0.86 0.63 | 0.02 0.01 -0.01 | 0.00 0.00 | 1.08 1.08", "N3 | -2.61 0.70 2.54 | 0.00 0.00 0.00 | 0.00 0.00 | -1.66 -1.66", "N4 | -2.60 2.61 -0.17 | 0.00 0.01 0.00 | 0.00 0.00 | -1.66 -1.66", "N5 | -4.25 -0.25 -0.17 | 0.01 0.00 0.00 | 0.00 0.00 | -1.66 -1.66", "N6 | 0.58 0.72 2.51 | 0.00 -0.03 0.06 | 0.04 0.00 | -1.65 -1.66", "Ga1 | 2.08 -0.18 -2.27 | -0.01 0.02 0.01 | 0.00 0.00 | 1.66 1.66", "Ga2 | -0.95 -0.17 -2.26 | 0.01 0.02 0.01 | 0.00 0.00 | 1.66 1.66", "Ga3 | -0.94 -2.20 0.56 | 0.00 0.00 0.00 | 0.00 0.00 | 1.65 1.65", "Ga4 | 2.07 -2.21 0.56 | 0.00 0.00 0.00 | 0.00 0.00 | 1.65 1.64", "N7 | 0.58 2.79 -0.24 | 0.00 -0.13 0.03 | 0.75 0.00 | -1.22 -1.66", "Ga5 | 4.05 0.90 0.64 | -0.01 0.01 -0.01 | 0.00 0.00 | 1.60 1.60", "N8 | 0.57 0.79 -2.87 | 0.00 0.01 -0.01 | 0.01 0.00 | -1.68 -1.69", "Ga6 | -1.05 3.47 0.54 | 0.09 -0.04 -0.05 | 0.02 0.00 | 1.70 1.70", "N9 | 3.75 2.56 -0.14 | 0.01 0.01 0.00 | 0.00 0.00 | -1.67 -1.67", "Ga7 | 2.19 3.49 0.54 | -0.09 -0.04 -0.05 | 0.03 0.00 | 1.70 1.69", "Ga8 | 0.57 2.58 -2.17 | 0.00 0.02 0.11 | 0.03 0.00 | 1.70 1.69", "N10 | -1.02 3.47 2.47 | 0.00 0.00 -0.01 | 0.00 0.00 | -1.68 -1.69"]}, "curves_in_HSE06": {"columns": "x | Q in u½Å | the cell's energy in eV above its own minimum, of Zn_Ga–v_Ga(+1) | of Zn_Ga–v_Ga(0). Brackets mark a point that the curve leaves out, as one charge's electrons are changing their state there or before it, and a dash one that wasn't obtained.", "points": ["-2.37 | -4.40 | 2.586 | 5.165", "-1.72 | -3.19 | 1.391 | 3.563", "-1.12 | -2.08 | 0.597 | 2.265", "-0.55 | -1.02 | 0.144 | 1.248", "0.00 | 0.00 | 0.000 | 0.534", "0.25 | 0.46 | 0.029 | 0.303", "0.50 | 0.93 | 0.115 | 0.136", "0.75 | 1.39 | 0.247 | 0.034", "1.00 | 1.86 | 0.398 | 0.000", "1.51 | 2.80 | (0.705) | 0.143", "2.03 | 3.77 | (1.221) | 0.604", "2.57 | 4.77 | – | 1.402", "3.13 | 5.81 | – | 2.599"]}, "host_crystal": {"primitive_cell_Å": ["3.1839 0.0000 0.0000", "-1.5920 2.7574 0.0000", "0.0000 0.0000 5.1846"], "supercell_matrix": [[3, -1, 1], [-2, -3, 2], [1, -2, -2]], "nearest_image_Å": 12.6, "means_over_directions_in_r²SCAN": {"optical_permittivity": 5.43, "static_permittivity": 9.95, "mean_longitudinal_optical_phonon_meV": 91}, "masses_of_one_band_and_valley_in_HSE06": {"electron": {"density_of_states": 0.2, "harmonic_mean": 0.2}, "hole": {"density_of_states": 1.4, "harmonic_mean": 0.51}}}, "notes_on_the_results": {"notes_with_values_in_HSE06_unless_they_name_another_method": ["The search for starts, in HSE06 or r²SCAN, met a state a little under its own lowest Zn_Ga–v_Ga(+1), at this charge or another, in which the host had rearranged further or another defect had formed. That state wasn't taken as a start.", "The search for starts, in HSE06 or r²SCAN, met a state a little under its own lowest Zn_Ga–v_Ga(0), at this charge or another, in which the host had rearranged further or another defect had formed. That state wasn't taken as a start.", "In DD-r²SCAN the range of the hole's barrier includes an extension from a point at which two orbitals seem to mix, which tends to be too high.", "In DD-r²SCAN the curves leave out one or more points at or between the minima, from where the energy or slope breaks from their trend, so barriers beyond that are less sure."]}, "run_times": ["HSE06 relaxation and search for lower electronic states in our DFT code, 3 runs (155 atoms): 20 to 23 s each on one H100.", "HSE06 in our DFT code: both charges' relaxations, the points of both curves, and the searches for lower electronic states (155 atoms): 169 s on one H100.", "HSE06 relaxation of the perfect supercell, and band edges in the primitive cell, in our DFT code (156 atoms): 19 s on one H200.", "HSE06 electron–phonon couplings with the band edges in our DFT code (155 atoms): 128 s on one H100.", "DD-r²SCAN in our DFT code: both charges' relaxations, the points of both curves, and the searches for lower electronic states (155 atoms): 197 s on one H100.", "DD-r²SCAN relaxation of the perfect supercell, and band edges in the primitive cell, in our DFT code (156 atoms): 17 s on one H200.", "HISS in our DFT code: both charges' relaxations, the points of both curves, and the searches for lower electronic states (155 atoms): 216 s on one H100.", "HISS relaxation of the perfect supercell, and band edges in the primitive cell, in our DFT code (156 atoms): 28 s on one H200.", "r²SCAN in our DFT code: both charges' relaxations, the points of both curves, and the searches for lower electronic states (155 atoms): 879 s on 32 vCPUs (AMD EPYC 9755).", "r²SCAN relaxation of the perfect supercell, and band edges in the primitive cell, in our DFT code (156 atoms): 12 s on one H200."]}